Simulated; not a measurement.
{"formula": "Cs3PaPu3Se8", "space_group": "R-3m", "property": "orbital make-up of the electronic states", "method": {"name": "r²SCAN+rVV10, with Löwdin's projections of the states", "program": "our DFT code", "known_error": "In our tests on 61 crystals, our DFT code and VASP agreed within 0.05 eV on a centre and 1 point on a share nine times in ten, but another choice of orbitals often changes a share by 10 to 60% of itself, and typically moves a centre by 0.1 eV, or by 0.3 for an early metal's d and 0.7 for a metal's p."}, "notes": ["Our DFT code projects the states on free atoms' orbitals, made orthogonal by Löwdin's method, and our own script averages over energy, so counts and shares are approximate.", "A shell's centre is the mean energy of the middle 80% of its filled states, over all its element's atoms, and its marks are the means around their 10% and 90% points. Its count includes its share of the bonds, so a formally empty shell has one too.", "Energies are from the valence-band top, and states are counted down to −12 eV, or −17 for Cs 5p, Pa 6d, Pu 6d and Se 4p. A shell may have gaps between its marks, so its centre is a mean and needn't be a level. Weight in a distant band can pull a mark far out, and the centre too.", "In reality the 5f states of Pa and Pu are much changed by spin–orbit coupling and by correlation, which are left out, so their figures are only a rough guide.", "The shares of the highest filled and the lowest empty state are means over any states that are degenerate with them. Those within 0.3 eV can differ, since a flatter band nearby can outweigh that state.", "The rest of the states lies in shells that aren't named, such as most elements' outer s, or in no orbital, as between the atoms. Most metals' empty p shells aren't projected on, so their neighbours' counts and shares take in part of that weight.", "The empty d shell of Cs isn't projected on, so the other atoms' shares take in part of that weight.", "The d shells of Pa and Pu are wide enough to take in part of the neighbours' states, so their weight in the filled states can be too high.", "These states are calculated without spin–orbit coupling, which would split Cs 5p and Se 4p.", "The remaining notes are on the crystal's structure and ground state.", "Few compounds of Pa have been made, so a missing competing phase is likelier than usual.", "A partly filled 5f shell has several states in r²SCAN, and a calculation can end in one that is up to 0.1 eV per atom above the lowest, with another gap and another ranking of the magnetic orders.", "The ground state's moments on protactinium and plutonium are the spins alone, without the orbital moments that spin–orbit coupling brings. The real moments on protactinium and plutonium, and their order, may be quite different, or they may vanish.", "r²SCAN puts the filled 5f levels of protactinium and plutonium too high and the empty ones too low, so the real gap may be much wider than r²SCAN's.", "r²SCAN+rVV10 can choose the wrong magnetic order, or give one to a crystal that really has none."], "caution": "The crystal's structure or ground state is in some doubt; see the notes after the results.", "values": {"filled_shells": {"Cs 5p": {"electrons_per_atom": 6.0, "centre_eV": -9.58, "lower_mark_eV": -9.9, "upper_mark_eV": -9.4}, "Pa 6d": {"electrons_per_atom": 2.4, "centre_eV": null, "lower_mark_eV": null, "upper_mark_eV": -2.7}, "Pa 5f": {"electrons_per_atom": 1.8, "centre_eV": -1.08, "lower_mark_eV": -2.9, "upper_mark_eV": 0.0}, "Pu 6d": {"electrons_per_atom": 2.0, "centre_eV": null, "lower_mark_eV": null, "upper_mark_eV": -2.5}, "Pu 5f": {"electrons_per_atom": 5.3, "centre_eV": -1.15, "lower_mark_eV": -2.4, "upper_mark_eV": -0.7}, "Se 4p": {"electrons_per_atom": 4.6, "centre_eV": -2.95, "lower_mark_eV": -4.0, "upper_mark_eV": -2.1}}, "shares_within_0.3_eV_of_the_valence_band_top_percent": {"Pa 5f": 88, "Pu 5f": 9, "Pu 6d": 2, "Se 4p": 1, "the rest": 1}, "shares_within_0.3_eV_of_the_conduction_band_bottom_percent": {"Pu 5f": 84, "Se 4p": 5, "Pa 5f": 5, "Pu 6d": 3, "Pa 6d": 1, "the rest": 2}, "shares_of_the_highest_filled_state_percent": {"Pa 5f": 93, "Pu 5f": 6, "Se 4p": 1}, "shares_of_the_lowest_empty_state_percent": {"Pu 5f": 92, "Pu 6d": 4, "Pa 6d": 2, "Se 4p": 1, "the rest": 1}, "other_spins_edge_below_the_valence_band_top_eV": 1.87, "other_spins_edge_above_the_conduction_band_bottom_eV": 0.78, "top_and_bottom_have_opposite_spins": false}, "structure": {"cell": {"a": 8.561, "c": 25.21}, "sites": [["Cs", "9d", 0.5, 0, 0.5], ["Pa", "3a", 0, 0, 0], ["Pu", "9e", 0.5, 0, 0], ["Se", "6c", 0, 0, 0.2714], ["Se", "18h", 0.1626, 0.8374, 0.0616]], "relaxed_in": "r²SCAN+rVV10", "starting_structure": "a calculated one from the Alexandria database"}, "ground_state": {"method": "r²SCAN+rVV10", "program": "our DFT code", "energy_above_hull_meV_per_atom": 2, "magnetic_order": "ferromagnetic", "kind_of_order_is_decided_in_this_method": false}, "notes_on_the_results": {"notes": ["Part of Pa 6d lies far down, among the s bands, which pull its lower mark down to −13.1 eV, and can pull its centre too, which comes out at −4.61 eV, so neither is given as a value.", "Part of Pu 6d lies far down, among the s bands, which pull its lower mark down to −13.0 eV, and can pull its centre too, which comes out at −4.79 eV, so neither is given as a value.", "The highest energy at which Cs 5p holds most of the states is −9.35 eV, and the next band begins 4.60 eV above that.", "The remaining notes are on the crystal's structure and ground state.", "The magnetic order is undecided, since the lowest states are too close to rank with confidence."]}, "run_times": {"this_property": ["Our DFT code, r²SCAN+rVV10 single point with density of states (15 atoms, 4×4×4 k-mesh, 8×8×8 k-mesh for the density of states, spin-polarised): 3.4 min on 16 vCPUs (Intel Xeon)."]}}